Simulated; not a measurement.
{"step": "HCOOH* → COOH* + H*", "covered_by": "acac*, 3 in the cell, or 1.9 a nm²", "abbreviations": {"acac": "acetylacetonate, C5H7O2"}, "face": "Ir(111)", "about": "Part of a network of reactions for the thermal atomic layer deposition of Ir on itself. The slab was cut from the crystal at rev-vdW-DF2's lattice (a = 3.859 Å), and is 11.1 Å thick, with its lowest 67% of atoms held. In rev-vdW-DF2's tests of this slab with Cl, CO and an adatom, a finer k-mesh than the energies' moved an energy of adsorption by up to 0.02 eV (1.0%), a wider cell (where the site was the same) by 0.05 eV (2.3%), and more held layers by 0.06 eV (2.9%), where the percentages are of those energies' mean size.", "method": "Plane-wave PAW DFT in our DFT code. rev-vdW-DF2 made the structures and vibrations, from starts that learned potentials proposed, and r²SCAN+rVV10, optB88-vdW and RPBE are single points on those structures. optB88-vdW is close kin to rev-vdW-DF2, so their agreement shows little. RPBE has no dispersion, so it binds large fragments too weakly, to the slab and to each other. A star marks what is adsorbed. Energies are electronic, with no zero-point energy unless they say so. PET-MAD ran with D3 dispersion. The slab is Ir150, with its lowest 100 atoms held, in a cell of 1.61 nm² by 30 Å, with a dipole correction. Its k-mesh is 2×2 shifted for structures and 3×3 shifted for energies, which are extrapolated from a Gaussian smearing of 0.2 eV. Each energy had a search for lower electronic states. rev-vdW-DF2's also tested for a magnet, and the other methods have spin only where it found one. In a bond or a structure the slab's atoms are marked (s) and the layer's (l), and z is from the slab's highest atom under the layer alone. Atoms count as bonded within 1.22 times the sum of their covalent radii plus 0.1 Å, and hollows of different stacking aren't told apart. Wavenumbers are with the slab held still, so by the reduced mass the stretch of a bond to one of its atoms is too low, by up to about half where that atom is much the lighter. The layer is held still too, so the stretch of a heavy atom's bond to one of its light atoms can be several times too low. The layer's copies are spectators, and whatever the equation names is added to them. Every structure has that same count, which stay whole on the slab but are arranged anew, and its energy is taken against the layer alone, as its own search arranged it, which needn't be the lowest way. What is added can squeeze the spectators into the rest of a small cell, which can cost more than on a wide face at this coverage. Only a metal atom that is added, bare or in a complex, may bond to spectators, and not if one of its ligands is their like. Any other bond to one counts as another species, and so as another step. Whether such a layer would form, or last at a process's temperature, isn't tested here. Each reactant and product is at its lowest found, in a cell of its own with the whole layer.", "the_layer_alone_in_rev-vdW-DF2": {"copies_by_their_bonds": {"C to 1 Ir (×2); O to 1 Ir (×2)": 3}}, "search": "The learned potential PET-MAD began 18 scans and 40 guesses with the bonds half made, tried tops in 64 further arrangements of the spectators, and refined the lowest. DFT tried 3 of its lowest paths, and a lower one may exist. Moves between sites, of the spectators too, are taken to be faster than the step.", "known_errors": ["Against 15 barriers of small molecules on Ru, Rh, Ir and NiAl, derived from measurements (three are those of functionals that match molecular beams, one of them RPBE), the mean absolute error was 0.41 eV (46% of the mean size) in rev-vdW-DF2, 0.50 (55%) in r²SCAN+rVV10, 0.35 (39%) in optB88-vdW and 0.16 (18%) in RPBE. On average rev-vdW-DF2 put the 7 from the gas 0.56 eV (77%) too low, the 5 splittings on the surface 0.29 eV (31%) too low and the 3 recombinations 0.28 eV (22%) too high. In rev-vdW-DF2, 29 differences between them of over 0.2 eV (0.87 on average) were 58% off, and 86% had the right sign. So rev-vdW-DF2 missed our pass mark (0.2 eV and 25%, with differences under 50% off and 85% right in sign). RPBE met it. Trends between faces are barely tested. No measured case had a halogen, a precursor or a large ligand, or was on Mo or a silicide.", "That check is of clean faces. Among spectators only two values were checked, water's binding among O on Ru and CO's barrier to burning among O on Rh (with 0.44 of a layer, against the measured 0.5), and the mean absolute error was 0.18 eV (20% of the mean size) in rev-vdW-DF2, 0.33 (37%) in r²SCAN+rVV10, 0.18 (21%) in optB88-vdW and 0.27 (30%) in RPBE. These are too few for a pass.", "A lower arrangement may exist. A fragment that is no step's reactant has seldom had such a start.", "Of 161 random states and tops on covered faces, a search twice as long from another seed found one lower by over 0.1 eV for 29 (18%), by 1.12 eV at most, and only a higher one for 25. It found one for 1 of the 2 that had none.", "In 14 random cases with no spin in the narrower cells, VASP's r²SCAN+rVV10 gave the saddles' heights over their two ends within 0.008 eV of this program's on average (1.0% of their mean size), and 0.04 eV at worst."], "outcome": "The top is a saddle that was converged on DFT's forces, with a negative curvature along its mode. DFT relaxations from its two sides gave the structures before and after it. Those could stop at 0.05 eV/Å, so either may be a shelf and no true minimum.", "top_above_the_reactants_eV": {"covered": {"rev-vdW-DF2": 0.46, "r²SCAN+rVV10": 0.43, "optB88-vdW": 0.56, "RPBE": 0.86, "range": "0.43 eV, 74% of their mean size (0.13 eV without RPBE)"}, "clean": {"rev-vdW-DF2": 0.65, "r²SCAN+rVV10": 0.65, "optB88-vdW": 0.7, "RPBE": 0.82}}, "top_above_the_free_molecule_eV": {"covered": {"rev-vdW-DF2": -0.29, "r²SCAN+rVV10": -0.53, "optB88-vdW": -0.27, "RPBE": 0.91, "range": "1.44 eV, 288% of their mean size (0.26 eV without RPBE)", "signs": "differ, but only by RPBE's"}, "clean": {"rev-vdW-DF2": -0.09, "r²SCAN+rVV10": -0.31, "optB88-vdW": -0.05, "RPBE": 0.76}}, "top_above_the_products_eV": {"covered": {"rev-vdW-DF2": 1.35, "r²SCAN+rVV10": 1.44, "optB88-vdW": 1.34, "RPBE": 1.62, "range": "0.28 eV, 19% of their mean size (0.10 eV without RPBE)"}, "clean": {"rev-vdW-DF2": 1.35, "r²SCAN+rVV10": 1.52, "optB88-vdW": 1.34, "RPBE": 1.37}}, "reaction_energy_eV": {"covered": {"rev-vdW-DF2": -0.89, "r²SCAN+rVV10": -1.01, "optB88-vdW": -0.79, "RPBE": -0.77, "range": "0.24 eV, 28% of their mean size (0.22 eV without RPBE)", "signs": "agree"}, "clean": {"rev-vdW-DF2": -0.7, "r²SCAN+rVV10": -0.87, "optB88-vdW": -0.64, "RPBE": -0.56}}, "rise_of_the_top_from_the_clean_face_eV": {"rev-vdW-DF2": -0.2, "r²SCAN+rVV10": -0.22, "optB88-vdW": -0.21, "RPBE": 0.15, "range": "0.37 eV, 190% of their mean size (0.02 eV without RPBE)", "signs": "differ, but only by RPBE's"}, "rates": {"about": "By transition-state theory, at kT/h over the highest in free energy of the top and the two sides, with no tunnelling, diffusion or count of equivalent paths. Where two fragments meet, a constant is per site, and is to be multiplied by both coverages. The adsorbate's atoms vibrate harmonically on a rigid slab, with imaginary modes and those under 50 cm⁻¹ raised to that, which understates the entropy of what is loosely bound. They leave out the layer's own vibrations and the entropy of its arrangements.", "°C": [200, 300, 400], "forward": {"rev-vdW-DF2_zero_point_change_to_the_top_eV": -0.07, "rev-vdW-DF2_prefactor_over_the_top_at_300_°C_per_s": "2.1e+11", "log10_rate_constant_per_s": {"rev-vdW-DF2": [7.2, 7.9, 8.4], "r²SCAN+rVV10": [7.5, 8.1, 8.6], "optB88-vdW": [6.1, 7.0, 7.6], "RPBE": [2.9, 4.4, 5.4], "range": [4.6, 3.7, 3.2], "range_without_RPBE": [1.4, 1.1, 1.0]}}, "backward": {"rev-vdW-DF2_zero_point_change_to_the_top_eV": 0.0, "rev-vdW-DF2_prefactor_over_the_top_at_300_°C_per_s": "1.9e+12", "log10_rate_constant_per_s": {"rev-vdW-DF2": [-2.1, 0.4, 2.2], "r²SCAN+rVV10": [-3.0, -0.4, 1.5], "optB88-vdW": [-2.0, 0.5, 2.2], "RPBE": [-5.0, -2.0, 0.1], "range": [3.0, 2.5, 2.1], "range_without_RPBE": [1.0, 0.9, 0.7]}}, "from_the_gas": {"about": "Of an ideal gas that is trapped at every collision, and then either leaves or takes this step, on 15 sites a nm². It assumes a free way to where the path begins, which may be a ready hole in the layer, so the real chance may be orders of magnitude lower.", "collisions_per_site_and_s_at_10_Pa": [12000.0, 11000.0, 10000.0], "log10_chance_per_collision_if_the_way_in_is_free": {"rev-vdW-DF2": [-1.8, -2.4, -2.7], "r²SCAN+rVV10": [-0.1, -0.4, -1.0], "optB88-vdW": [-2.1, -2.6, -2.9], "RPBE": [-14.7, -13.0, -11.8], "range": [14.6, 12.6, 10.8], "range_without_RPBE": [2.0, 2.2, 1.9]}}}, "in_rev-vdW-DF2": {"apart": {"HCOOH*": "O to 1 Ir", "H*": "H to 1 Ir", "COOH*": "O to 1 Ir; C to 1 Ir"}, "along_the_path": {"before": {"eV_against_the_top_on_the_structures_mesh": -0.05, "parting_C2–H3_Å": 1.12, "bonded": "O to 1 Ir; C to 1 Ir"}, "top": {"eV_against_the_top_on_the_structures_mesh": 0.0, "parting_C2–H3_Å": 1.19, "bonded": "O to 1 Ir; C to 1 Ir"}, "after": {"eV_against_the_top_on_the_structures_mesh": -1.23, "parting_C2–H3_Å": 2.75, "bonded": "O to 1 Ir; C to 1 Ir; H to 1 Ir"}}, "at_the_top": {"bonds_to_the_slab_Å": {"O1–Ir(s)": [2.08], "C2–Ir(s)": [2.12]}, "own_bonds_Å": {"O1–C2": 1.34, "C2–H3": 1.19, "C2–O4": 1.39, "O4–H5": 0.99}, "bader_charge_e": -0.44, "bader_charges_e": {"O1": -0.98, "C2": 1.02, "H3": 0.01, "O4": -1.08, "H5": 0.6}, "work_function_eV": {"the_layer_alone": 4.07, "with_it": 4.19}, "wavenumbers_cm-1": "120i 172 250 259 359 378 491 624 875 1041 1092 1133 1288 1877 3436", "to_the_nearest_spectators_Å": ["H5–O(l) 2.09", "O1–H(l) 2.09", "O1–H(l) 2.14"], "structure_Å": "O1 0.00 0.00 1.94; C2 -0.99 -0.90 1.86; H3 -2.02 -0.31 1.78; O4 -0.99 -1.79 2.93; H5 -1.47 -2.61 2.65; Ir(s) 0.31 0.53 -0.04; Ir(s) -1.06 -1.78 -0.06; O(l) -1.96 -4.49 1.90; H(l) 1.64 -1.16 2.52; H(l) -0.86 1.63 3.03"}}, "notes": ["Some of the clean face's values are from a cell of another width."], "doubts": ["The barrier to getting through the layer from the gas has no estimate here, and may be what limits this step."], "run_times": ["a search for a fragment's layers with the learned potential PET-MAD (276 atoms): 7,503 s on 16 vCPUs (AMD EPYC).", "anneals by molecular dynamics, and relaxations with a learned potential, and not DFT (192 atoms): 112 s on one shared H100.", "relaxations with a learned potential, and not DFT (192 atoms): 3 s on one shared H100.", "rev-vdW-DF2 relaxation of a slab in our DFT code, 4 runs (192 atoms): 478 to 902 s each on 16 vCPUs (AMD EPYC).", "a run of our DFT code that needed more memory, 3 runs (192 to 197 atoms): 279 to 340 s each on 16 vCPUs (AMD EPYC).", "rev-vdW-DF2 single point on a slab in our DFT code, with a search for lower electronic states, 3 runs (192 to 197 atoms): 755 to 1,109 s each on 32 vCPUs (AMD EPYC).", "a search for a fragment's poses with the learned potential PET-MAD (155 atoms): 1,364 s on 16 vCPUs (AMD EPYC).", "a search for a step's saddles with the learned potential PET-MAD, 2 runs (155 to 197 atoms): 1,966 to 3,347 s each on 16 vCPUs (Intel Xeon).", "a search for a fragment's poses among spectators with the learned potential PET-MAD (197 atoms): 1,527 s on 16 vCPUs (AMD EPYC).", "rev-vdW-DF2 search for a saddle and its ends in our DFT code, with the learned potential PET-MAD choosing the steps (197 atoms): 2,689 s on 16 vCPUs (AMD EPYC).", "r²SCAN+rVV10 single point on a slab in our DFT code, with a search for lower electronic states, 2 runs (192 to 197 atoms): 957 to 990 s each on 16 vCPUs (AMD EPYC).", "optB88-vdW single point on a slab in our DFT code, with a search for lower electronic states, 2 runs (192 to 197 atoms): 273 to 366 s each on 16 vCPUs (AMD EPYC).", "RPBE single point on a slab in our DFT code, with a search for lower electronic states, 2 runs (192 to 197 atoms): 283 to 315 s each on 16 vCPUs (AMD EPYC, Intel Xeon).", "rev-vdW-DF2 single point on a slab in our DFT code, with a search for lower electronic states (192 atoms): 160 s on 16 vCPUs (AMD EPYC).", "rev-vdW-DF2 force constants of an adsorbate by finite differences in our DFT code (197 atoms): 2,281 s on 16 vCPUs (AMD EPYC)."]}